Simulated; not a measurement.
{"formula": "Pt2FeAl", "space_group": "P4/mmm", "property": "relaxed structure and formation energy", "method": {"name": "r²SCAN", "program": "our DFT code", "known_error": "On magnetic metals in our tests, it missed measured formation enthalpies by 0.08 eV per atom and volumes by 2% on average. Its competing phases and elements may have used any of our builds. Put on one zero, their energies agreed within 0.13 meV per atom in nine of ten, but about one magnetic run in fifty ended in another state."}, "notes": ["A learned potential took the relaxation's first steps, and DFT finished it. No distortion of lower symmetry was looked for, except any that an order of spins or orbitals brings, so the crystal may be unstable against one.", "The values with spin–orbit coupling rest on a further run, with no atom moved and the spins started along c. All the others leave it out. In our tests on six compounds, our DFT code and VASP differed by 0.01 eV per atom on average in the coupling's effect on the formation energy.", "The hull is built from a list of measured and predicted phases of these elements, in the same method. Most of those were relaxed by a learned potential and then loosely by DFT, which in a few left the potential's cell as it was.", "In our tests the cohesive energies of 22 transition metals missed by 0.4 eV per atom on average, and a compound carries its elements' errors in proportion.", "The states at the Fermi level are averaged over about 0.1 eV.", "The formation energy is relative to fcc Pt, ferromagnetic bcc Fe and fcc Al.", "r²SCAN puts the magnetic metals Cr, Fe and Co too low in energy beside many of their compounds, so one that has been made can seem unstable, most of all where that element is among its competing phases. In our tests, the formation energies of CoSb, Co₂P, Zr₂Co, HfCo₂, FeGe, FeSi and Cr₃Si lay about 0.1 to 0.2 eV per atom above measured ones, but those of Pt's alloys with Cr or Fe (CrPt₃, FePt, FePt₃ and Fe₃Pt) lay about as far below.", "r²SCAN can give a metal moments that are too large, or that the real one lacks, and can choose the wrong order."], "caution": "Some of these results are doubtful; see the notes after them.", "structure": {"cell": {"a": 2.795, "c": 7.213}, "sites": [["Pt", "2g", 0, 0, 0.2606], ["Fe", "1c", 0.5, 0.5, 0], ["Al", "1d", 0.5, 0.5, 0.5]], "relaxed_in": "r²SCAN", "before_relaxation": {"source": "a calculated one from the Alexandria database", "space_group": "P4/mmm", "cell": {"a": 2.824, "c": 7.187}, "sites": [["Pt", "2g", 0, 0, 0.2601], ["Fe", "1c", 0.5, 0.5, 0], ["Al", "1d", 0.5, 0.5, 0.5]]}}, "values": {"formation_energy_eV_per_atom": -0.701, "energy_above_hull_meV_per_atom": 25, "cohesive_energy_eV_per_atom": 5.61, "band_gap_eV": 0.0, "states_at_fermi_level_per_eV_per_atom": 0.34, "unenhanced_sommerfeld_coefficient_mJ_per_K2_per_mol_of_atoms": 0.81, "density_g_per_cm3": 13.94, "volume_Å3_per_atom": 14.08, "magnetic_order": "antiferromagnetic", "kind_of_order_is_decided_in_this_method": false, "net_moment_μB_per_formula_unit": 0.0, "formation_energy_with_spin_orbit_eV_per_atom": -0.677, "band_gap_with_spin_orbit_eV": 0.0, "states_at_fermi_level_with_spin_orbit_per_eV_per_atom": 0.36, "dimensions_of_bonding": 3, "is_polar": false, "nearest_neighbours_Å": {"Pt–Al": 2.62, "Pt–Fe": 2.73}, "neighbours": {"Pt": "4 Al at 2.62 Å, 4 Fe at 2.73 Å and 4 Pt at 2.79 Å [cuboctahedron]", "Fe": "8 Pt at 2.73 Å and 4 Fe at 2.79 Å [cuboctahedron]", "Al": "8 Pt at 2.62 Å and 4 Al at 2.79 Å [cuboctahedron]"}, "shortest_distances_of_other_pairs_Å": {"Fe–Al": 3.61}, "lowest_mixture_of_other_formulas": [{"formula": "PtAl", "space_group": "P2_13", "share_of_atoms": 0.5, "formation_energy_eV_per_atom": -1.11, "structure_is_from": "the Materials Project"}, {"formula": "FePt", "space_group": "P4/mmm", "share_of_atoms": 0.5, "formation_energy_eV_per_atom": -0.341, "structure_is_from": "the Materials Project"}], "energy_above_that_mixture_meV_per_atom": 25}, "notes_on_the_results": {"notes": ["Another structure of this formula, one built by analogy with a form of Pt₂MnAl, in space group Fm-3m, lies 73 meV per atom above the crystal.", "The magnetic order is undecided, since the lowest states are too close to rank with confidence."]}, "run_times": {"relaxation_and_ground_state": ["The learned potential PET-OMat, first guess at the structure, which DFT may not use (4 atoms): 11 s on 4 vCPUs (AMD EPYC).", "Our DFT code, r²SCAN single point, 11 runs: from 6 s (4 atoms, 768 k-points, light settings) to 26 s (16 atoms, 196 k-points, spin-polarised, light settings) on 4 vCPUs (AMD EPYC), summing to 2.3 min.", "Our DFT code, r²SCAN single point, 2 runs (spin-polarised): 10 s (16 atoms, 192 k-points, light settings) and 14 s (8 atoms, 1,944 k-points) on 16 vCPUs (AMD EPYC).", "Our DFT code, r²SCAN relaxation (4 atoms, 726 k-points, spin-polarised, 5 steps): 15 s on 4 vCPUs (AMD EPYC).", "Our DFT code, r²SCAN relaxation, 4 runs (spin-polarised): from 13 s (8 atoms, 507 k-points, 5 steps) to 19 s (8 atoms, 1,944 k-points, 4 steps) on 16 vCPUs (AMD EPYC), summing to 64 s.", "Our DFT code, r²SCAN single point (16 atoms, 250 k-points, spin-polarised, light settings): 20 s on 16 vCPUs (AMD EPYC).", "Our DFT code, r²SCAN single point (8 atoms, 400 k-points, spin-polarised, light settings): 26 s on 4 vCPUs (AMD EPYC).", "Our DFT code, r²SCAN single point with band energies (8 atoms, 1,944 k-points, bands at 198 k-points, spin-polarised): 18 s on 16 vCPUs (AMD EPYC).", "Our DFT code, r²SCAN single point with density of states (8 atoms, 162 k-points, 1,296-point k-mesh for the density of states, spin-polarised): 10 s on 16 vCPUs (AMD EPYC).", "Our DFT code, r²SCAN+SOC single point with density of states (8 atoms, 162 k-points, 1,296-point k-mesh for the density of states): 21 s on 16 vCPUs (AMD EPYC).", "Together these used 55 vCPU-minutes."]}}